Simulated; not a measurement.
{"formula": "Ba13In2", "space_group": "P-1", "property": "electric field gradients and quadrupole couplings", "method": {"name": "r²SCAN", "program": "dft", "known_error": "In our tests on 74 crystals, none a known magnet or with a U, 83 quadrupole couplings lay typically 10% from the measured ones, but small ones can be far off, and in four salts with nearly degenerate d orbitals Fe's Mössbauer splittings were mostly 1.6 to 3 times too large."}, "notes": ["The gradients are for atoms at rest. Vzz is the tensor's principal value of largest size. A coupling is the size of eQVzz/h, for the isotope's tabulated quadrupole moment Q (Stone, IAEA, INDC(NDS)-0833, 2021). A site's number counts its element's sites in the structure's order.", "Spin–orbit coupling is left out, which can move the gradients at and beside In. In our tests it moved some heavy elements' by next to nothing, and Bi's in Bi₂Se₃ by over half.", "The gradients are those of the magnetic state, whose order, uneven filling of the orbitals or slight distortion can give a site a gradient or an asymmetry that the structure's symmetry forbids. Where it makes a site's atoms differ, the largest is given. An NQR line leaves out the hyperfine field of that order, which would split it."], "caution": "The crystal's structure or ground state is in some doubt; see the notes after the results.", "values": {"sites": {"Ba1": {"Vzz_1e21_V_per_m2": -11.3, "asymmetry": 0.47, "isotope": "137Ba", "quadrupole_coupling_size_MHz": 64.7, "highest_NQR_line_MHz": 33.5}, "Ba2": {"Vzz_1e21_V_per_m2": 7.95, "asymmetry": 0.56, "isotope": "137Ba", "quadrupole_coupling_size_MHz": 45.4, "highest_NQR_line_MHz": 23.9}, "Ba3": {"Vzz_1e21_V_per_m2": -3.27, "asymmetry": 0.66, "isotope": "137Ba", "quadrupole_coupling_size_MHz": 18.7, "highest_NQR_line_MHz": 9.98}, "Ba4": {"Vzz_1e21_V_per_m2": -3.9, "asymmetry": 0.53, "isotope": "137Ba", "quadrupole_coupling_size_MHz": 22.3, "highest_NQR_line_MHz": 11.7}, "Ba5": {"Vzz_1e21_V_per_m2": -5.56, "asymmetry": 0.15, "isotope": "137Ba", "quadrupole_coupling_size_MHz": 31.7, "highest_NQR_line_MHz": 15.9}, "Ba6": {"Vzz_1e21_V_per_m2": -5.82, "asymmetry": 0.24, "isotope": "137Ba", "quadrupole_coupling_size_MHz": 33.2, "highest_NQR_line_MHz": 16.8}, "Ba7": {"Vzz_1e21_V_per_m2": -4.16, "asymmetry": 0.79, "isotope": "137Ba", "quadrupole_coupling_size_MHz": 23.8, "highest_NQR_line_MHz": 13.0}, "In": {"Vzz_1e21_V_per_m2": 5.7, "asymmetry": 0.26, "Vzz_axis": "towards a neighbouring Ba", "isotope": "115In", "quadrupole_coupling_size_MHz": 106, "highest_NQR_line_MHz": 17.6}}}, "structure": {"cell": {"a": 8.293, "b": 10.417, "c": 11.392, "alpha": 114.66, "beta": 92.32, "gamma": 100.95}, "sites": [["Ba", "1a", 0, 0, 0], ["Ba", "2i", 0.0128, 0.4219, 0.6286], ["Ba", "2i", 0.1625, 0.9885, 0.6541], ["Ba", "2i", 0.2311, 0.41, 0.0068], ["Ba", "2i", 0.2955, 0.9124, 0.2532], ["Ba", "2i", 0.4212, 0.7662, 0.843], ["Ba", "2i", 0.5028, 0.658, 0.4254], ["In", "2i", 0.1883, 0.2819, 0.3163]], "relaxed_in": "r²SCAN", "starting_structure": "a calculated one from the Alexandria database"}, "ground_state": {"method": "r²SCAN", "program": "dft", "energy_above_hull_meV_per_atom": 27, "magnetic_order": "antiferromagnetic"}, "notes_on_the_results": {"notes": ["By Löwdin's projections, In's p orbital along the axis of Vzz holds 0.77 electrons, and the two across it 0.84 each on average. These counts move charge from anions to cations, so they compare only between sites with like neighbours, and to about 0.03 electron. In our tests an imbalance of under 0.2 electron followed the gradient poorly.", "At Ba1, Ba2, Ba3, Ba4, Ba5, Ba6 and Ba7, a coarser mesh of k-points may change the gradient by up to a quarter, or by 0.04 × 10²¹ V/m² where it is small.", "The remaining notes are on the crystal's structure and ground state.", "DFT often gives a metal weak moments that the real one lacks, so this one's may not be real."]}, "run_times": {"this_property": ["r²SCAN single point with electric field gradients, with its SCF unconverged, 4 runs (30 atoms, spin-polarised): from 19 min (36 k-points) to 92 min (72 k-points) on 16 vCPUs (AMD EPYC), summing to 3.3 h.", "r²SCAN single point with electric field gradients, 2 runs (30 atoms, spin-polarised): 23 min (36 k-points) and 50 min (72 k-points) on 32 vCPUs.", "r²SCAN single point, with its SCF unconverged (30 atoms, 72 k-points, spin-polarised): 50 min on 16 vCPUs (AMD EPYC).", "r²SCAN single point (30 atoms, 72 k-points, spin-polarised): 47 min on 32 vCPUs (Intel Xeon).", "Together these used 130 vCPU-hours."]}}